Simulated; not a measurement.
{"formula": "Ba2ScO3Cl", "space_group": "P4/nmm", "property": "electric field gradients and quadrupole couplings", "method": {"name": "r²SCAN", "program": "dft", "known_error": "In our tests on 74 crystals, 83 quadrupole couplings of various elements lay typically 10% from the measured ones, and within 25% four times in five, though small ones can be far off."}, "notes": ["The gradients are for atoms at rest. Vzz is the tensor's principal value of largest size. A coupling is the size of eQVzz/h, for the isotope's tabulated quadrupole moment Q (Stone, IAEA, INDC(NDS)-0833, 2021). A site's number counts its element's sites in the structure's order.", "The remaining notes are on the crystal's structure and ground state.", "The gap in r²SCAN is typically 20 to 30% too narrow, by our tests."], "values": {"sites": {"Ba1": {"Vzz_1e21_V_per_m2": -8.43, "asymmetry": 0.0, "isotope": "137Ba", "quadrupole_coupling_size_MHz": 48.1, "highest_NQR_line_MHz": 24.1}, "Ba2": {"Vzz_1e21_V_per_m2": -0.31, "asymmetry": 0.0, "isotope": "137Ba", "quadrupole_coupling_size_MHz": 1.76, "highest_NQR_line_MHz": 0.878}, "Sc": {"Vzz_1e21_V_per_m2": 4.4, "asymmetry": 0.0, "isotope": "45Sc", "quadrupole_coupling_size_MHz": 23.4, "highest_NQR_line_MHz": 5.01}, "O1": {"Vzz_1e21_V_per_m2": -2.21, "asymmetry": 0.0, "isotope": "17O", "quadrupole_coupling_size_MHz": 1.37, "highest_NQR_line_MHz": 0.41}, "O2": {"Vzz_1e21_V_per_m2": 1.11, "asymmetry": 0.74, "isotope": "17O", "quadrupole_coupling_size_MHz": 0.689, "highest_NQR_line_MHz": 0.19}, "Cl": {"Vzz_1e21_V_per_m2": 1.44, "asymmetry": 0.0, "Vzz_axis": "along c (along its bonds to Ba and Sc)", "isotope": "35Cl", "quadrupole_coupling_size_MHz": 2.84, "highest_NQR_line_MHz": 1.42}}}, "structure": {"origin_choice": 2, "cell": {"a": 4.201, "c": 14.888}, "sites": [["Ba", "2c", 0.25, 0.25, 0.0962], ["Ba", "2c", 0.25, 0.25, 0.349], ["Sc", "2c", 0.25, 0.25, 0.7874], ["O", "2c", 0.25, 0.25, 0.9195], ["O", "4f", 0.75, 0.25, 0.2333], ["Cl", "2c", 0.25, 0.25, 0.577]], "relaxed_in": "r²SCAN", "starting_structure": "a calculated one from the Open Quantum Materials Database"}, "ground_state": {"method": "r²SCAN", "program": "dft", "energy_above_hull_meV_per_atom": 0, "magnetic_order": "none"}, "notes_on_the_results": {"notes": ["By Löwdin's projections, Cl's p orbital along the axis of Vzz holds 1.82 electrons, and the two across it 1.82 each on average. These counts move charge from anions to cations, so they compare only between sites with like neighbours, and to about 0.03 electron. In our tests an imbalance of under 0.2 electron followed the gradient poorly."]}, "run_times": {"this_property": ["r²SCAN single point with electric field gradients (14 atoms, 243 k-points): 18 s on 4 vCPUs (Intel Xeon).", "r²SCAN single point (14 atoms, 243 k-points): 23 s on 4 vCPUs (Intel Xeon).", "Together these used 2.7 vCPU-minutes."]}}